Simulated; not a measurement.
{"title": "Diffusion of Hf through CsCl-type RuSi, by Si vacancies", "series": ["Guests in CsCl-type RuSi, on the Si site", "Hf in silicides, on a non-metal's site"], "method": "Plane-wave PAW DFT in our DFT code, in a neutral periodic cell of the ideal crystal, of fixed size, at 0 K, with no zero-point energy or spin–orbit coupling. The learned potential PET-OMat-S 1.0 proposed starting structures, and gives none of the values. r²SCAN relaxed them with quicker settings: a 2×2×2 k-mesh, a smearing of 0.2 eV, coarser grids, larger cores for a host's late metals, and plane waves that fade out around 390 eV. r²SCAN's energies are single points at those structures, on a 6×6×6 mesh (interpolated from a coarser one) with that cutoff at 450 eV and a search for lower electronic and magnetic states, and are extrapolated from a smearing of 0.1 eV to none. PBEsol, RPBE and optB86b-vdW gave single points on the coarse mesh, with spin only where r²SCAN has moments and with those structures stretched to each one's own lattice, and take r²SCAN's correction for the mesh.", "search": "The potential found 12 forms and tried 57 paths between them. r²SCAN then made 12 relaxations, screened the saddles that could matter by single points, and made 4 climbing-image elastic bands, from bent starts. No saddle's vibrations were calculated. The search allows one vacancy, within 5.3 Å of the guest, and at most one host atom on a wrong site, so it leaves out clusters of vacancies. This is diffusion through the perfect lattice, while in a real film grain boundaries are often much faster.", "definitions": "The migration barrier is the highest saddle of the lowest path found on which the guest can travel without end, over the defect's lowest form. The pair has to travel as a whole, so the vacancy must also get round the guest, or leave it and come back. A binding energy is positive where the two attract. The activation energies are the highest saddle over the lone guest on its site, with and without the cost of making the vacancy, and hold at low temperature while few guests are paired. But where a vacancy costs less than the binding energy, most guests on these sites are paired in equilibrium, so the one with equilibrium vacancies counts from the pair, and equals the migration barrier. Clusters aren't allowed for. A guest that prefers another sort of site has to pay that difference too. A removed host atom goes to a reservoir at either of two limits. Each is where the host meets that pure element (hexagonal close-packed Ru; diamond-cubic Si) or, if that comes first, where the other element's vacancies cost nothing. Each method has its own limits, which are named as in r²SCAN. These are outer bounds, which ignore antisites, the host's other compounds and any that the guest would form. A relaxation volume is by how much the defect would swell a free crystal, and directions are on the conventional cell's three axes.", "known_errors": "Against measurements, the main method's activation energies with equilibrium vacancies, taken at a pure element's chemical potential or midway between the two and not at these records' narrower limits, were 51% off on average (2.25 eV, and at worst 101% too high, for Mo in MoSi₂) for 10 cases in TiC, ZrC, NbC, NiAl, MoSi₂, TiSi₂, CoSi₂ and TiN, and 9 were too high. That misses our mark for the values. The other functionals erred alike. The cell's size and the search's limits explain a part. The rest, which wasn't tested, is probably that real samples are off stoichiometry, and diffuse by clusters of defects or along boundaries. So diffusion in a real film may be many decades faster. The barrier wasn't checked apart from the other terms. In tests, a final mesh 1.6 times as dense moved 9 barriers by 0.01 eV on average (0.4% of their size, and 0.03 eV at most), and 21 vacancies' formation energies by 0.03 eV on average (1.4% of their size, and 0.13 eV at most). Cells of twice the size moved 14 barriers by 0.09 eV on average (3.0% of their size, and 0.39 eV at most), and 12 vacancies' formation energies by 0.07 eV on average (2.3% of their size, and 0.29 eV at most). VASP in our DFT code's place moved 7 barriers by 0.01 eV on average (0.3% of their size, and 0.02 eV at most), and 4 vacancies' formation energies by 0.01 eV on average (0.3% of their size, and 0.02 eV at most). The search can miss a lower path or form. Of 53 routes that a test searched again, twice as hard and with other potentials, 4 ended with a saddle or a resting form over 0.1 eV lower, and 2 with one that much higher, by up to 23% of the barrier. Binding energies are less sure in proportion. The denser mesh moved 7 of them by 0.03 eV on average (9% of their size, and 0.06 eV at most), and the larger cells moved 10 by 0.04 eV (10%, and 0.14 eV at most).", "host": {"name": "CsCl-type RuSi", "structure": "CsCl type", "space_group": "Pm-3m (221)", "r²SCAN lattice constants, Å": [2.914, 2.914, 2.914], "r²SCAN bulk modulus, GPa": 279, "supercell": "108 sites, at least 12.36 Å from their images", "formation energy, eV per atom": {"r²SCAN": -0.65, "PBEsol": -0.71, "RPBE": -0.6, "optB86b-vdW": -0.59}, "r²SCAN mean Bader charges, e": {"Ru": -0.78, "Si": 0.78}, "r²SCAN chemical potentials, in eV from the pure elements'": {"Si-rich": {"Ru": -1.3, "Si": 0.0}}}, "values": {"migration barrier, eV": {"r²SCAN": 4.09, "PBEsol": 3.86, "RPBE": 3.6, "optB86b-vdW": 3.72}, "vacancy's formation energy, eV": {"against pure Si": {"PBEsol": 0.92, "RPBE": 0.47, "optB86b-vdW": 0.6}, "Ru-rich (where Si vacancies cost nothing)": {"r²SCAN": 0.0, "PBEsol": 0.0, "RPBE": 0.0, "optB86b-vdW": 0.0}, "Si-rich": {"PBEsol": 0.92, "RPBE": 0.47, "optB86b-vdW": 0.6}}, "activation energy with equilibrium vacancies, eV": {"Ru-rich (where Si vacancies cost nothing)": {"r²SCAN": 4.09, "PBEsol": 3.86, "RPBE": 3.6, "optB86b-vdW": 3.72}, "Si-rich": {"r²SCAN": 4.25, "PBEsol": 4.62, "RPBE": 3.85, "optB86b-vdW": 4.09}}, "binding energy of the lowest pair, eV": {"r²SCAN": 0.1, "PBEsol": 0.16, "RPBE": 0.22, "optB86b-vdW": 0.22}, "activation energy at a fixed concentration of vacancies, eV": {"r²SCAN": 3.98, "PBEsol": 3.7, "RPBE": 3.38, "optB86b-vdW": 3.49}, "r²SCAN binding energy of a pair 5.05 Å apart, eV": 0.1, "the path's highest hop that moves the guest": {"in which": "the guest moves 2.77 Å", "its top over the lowest pair, eV": {"r²SCAN": 4.09, "PBEsol": 3.86, "RPBE": 3.6, "optB86b-vdW": 3.72}}, "directions": "That barrier is for travel in all three dimensions."}, "rates": {"about": "Each is log₁₀ of a rate in s⁻¹, as ν exp(−E/kT) with that functional's energy. ν is 3.6 THz, the frequency in a sine-shaped well of the limiting hop's r²SCAN height, length and mass. That leaves out the entropy and the number of equivalent hops, which can add two or more decades, and an error of 0.1 eV is 0.75 decades at 400 °C.", "one pair's passages over the highest saddle": {"100 °C": {"r²SCAN": -42.6, "PBEsol": -39.6, "RPBE": -36.0, "optB86b-vdW": -37.6}, "400 °C": {"r²SCAN": -18.0, "PBEsol": -16.4, "RPBE": -14.4, "optB86b-vdW": -15.3}, "800 °C": {"r²SCAN": -6.6, "PBEsol": -5.6, "RPBE": -4.3, "optB86b-vdW": -4.9}}}, "the lowest form, in r²SCAN": {"form": "The guest is on a site of Si, 0.02 Å from its centre. Empty site: Si (5.0 Å from the guest).", "guest's nearest atoms' distances, Å": {"Ru": [2.58, 2.61, 2.61, 2.61, 2.62, 2.62, 2.62, 2.64], "Si": [2.91, 2.91, 2.91, 2.94, 2.94, 2.94]}, "guest's Bader charge, e": 1.65, "guest's Bader volume, Å³": 10.6, "guest's moment, μB": 0.0, "relaxation volume, Å³": 2.1, "atoms around the guest (x y z from it, Å)": "Ru 1.49 -1.49 1.49; Ru 1.50 -1.50 -1.53; Ru 1.50 1.52 1.50; Ru -1.52 -1.50 1.50; Ru -1.52 1.52 1.50; Ru 1.50 1.52 -1.52; Ru -1.52 -1.50 -1.52; Ru -1.52 1.52 -1.52; Si 2.91 0.01 0.00; Si 0.00 0.00 2.91; Si -0.01 -2.91 -0.01; Si -2.94 0.01 -0.01; Si -0.01 0.01 -2.94; Si -0.01 2.94 -0.01"}, "the highest saddle, in r²SCAN": {"on a hop in which": "the guest moves 2.77 Å", "guest's nearest atoms' distances, Å": {"Ru": [2.41, 2.42, 2.44, 2.45], "Si": [3.13, 3.13]}, "guest's Bader charge, e": 1.64, "guest's Bader volume, Å³": 12.9, "guest's moment, μB": 0.0, "relaxation volume, Å³": 7.9, "atoms around the guest (x y z from it, Å)": "Ru 1.66 0.00 1.75; Ru 1.62 0.00 -1.80; Ru -1.77 0.00 1.67; Ru -1.74 0.00 -1.72; Si 2.79 1.41 -0.03; Si 2.79 -1.41 -0.03; Si -0.07 1.44 2.86; Si -0.07 -1.44 2.86; Si -0.07 1.45 -2.92; Si -0.07 -1.45 -2.92; Si -2.94 1.44 -0.03; Si -2.94 -1.44 -0.03"}, "path": {"about": "Energies here are r²SCAN's with the quicker settings, over form A, which is the lowest with the final ones. These hops can be repeated without end, and each round advances the guest by 2.06 Å along [1 1 0] on average.", "forms": {"A": {"energy, eV": 0.0, "form": "The guest is on a site of Si, 0.02 Å from its centre. Empty site: Si (5.0 Å from the guest)."}, "B": {"energy, eV": 0.04, "form": "The guest is on a site of Si, 0.01 Å from its centre. Empty site: Si (4.1 Å from the guest)."}, "C": {"energy, eV": 0.24, "form": "The guest is on a site of Si, 0.07 Å from its centre. Empty site: Si (2.8 Å from the guest)."}}, "hops": [{"from": "A", "to": "B", "in which": "an atom of Si moves 2.76 Å", "top, eV": 2.11}, {"from": "B", "to": "C", "in which": "an atom of Si moves 2.72 Å", "top, eV": 1.92}, {"from": "C", "to": "C", "in which": "the guest moves 2.77 Å", "top, eV": 3.97}, {"from": "C", "to": "B", "in which": "an atom of Si moves 2.72 Å", "top, eV": 1.92}, {"from": "B", "to": "A", "in which": "an atom of Si moves 2.76 Å", "top, eV": 2.11}]}, "run_times": ["r²SCAN relaxation of the perfect supercell, in our DFT code (108 atoms): 90 s on 16 vCPUs (Intel Xeon).", "r²SCAN single points at the full cutoff, on the fine mesh with a search for lower electronic states, and on the coarse mesh, in our DFT code, 6 runs (107 to 108 atoms): 41 to 51 s each on one H100.", "single points in PBEsol, RPBE, optB86b-vdW, in our DFT code, 4 runs (107 to 108 atoms): 11 to 17 s each on one H100.", "relaxations of a reference crystal or molecule in each functional, in our DFT code, 8 runs (2 to 8 atoms): 6 to 24 s each on 8 vCPUs (AMD EPYC).", "a search for forms and paths with the learned potential PET-OMat-S 1.0, which only proposes structures (107 atoms): 649 s on 8 vCPUs (AMD EPYC).", "a stretch of the search for the lowest path, which is many r²SCAN relaxations and elastic bands, in our DFT code (107 atoms): 82 s on one H100.", "a search for single sites' forms with the learned potential PET-OMat-S 1.0, which only proposes structures, 2 runs (107 to 108 atoms): 63 to 144 s each on 4 vCPUs (AMD EPYC, Intel Xeon).", "r²SCAN relaxations of one site, in our DFT code, 2 runs (107 to 108 atoms): 43 to 81 s each on 8 vCPUs (AMD EPYC, AMD EPYC 9755)."]}